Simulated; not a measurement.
{"formula": "Y(HSeO3)(SeO3)·2H2O", "space_group": "P2_12_12_1", "property": "electric field gradients and quadrupole couplings", "method": {"name": "r²SCAN+rVV10", "program": "dft", "known_error": "In our tests on 74 crystals, 83 quadrupole couplings of various elements lay typically 10% from the measured ones, and within 25% four times in five, though small ones can be far off."}, "notes": ["The gradients are for atoms at rest. Vzz is the tensor's principal value of largest size. A coupling is the size of eQVzz/h, for the isotope's tabulated quadrupole moment Q (Stone, IAEA, INDC(NDS)-0833, 2021). A site's number counts its element's sites in the structure's order.", "Our tests had no ²H. Where water or a CH₃, NH₃ or NH₄ group turns, a measured coupling is an average, and can be far smaller.", "The remaining notes are on the crystal's structure and ground state.", "The gap in r²SCAN+rVV10 is typically 20 to 30% too narrow, by our tests."], "caution": "Some of these results are doubtful; see the notes after them.", "structure": {"cell": {"a": 6.558, "b": 6.874, "c": 15.908}, "sites": [["Y", "4a", 0.124, 0.1176, 0.2163], ["H", "4a", 0.0246, 0.4265, 0.0986], ["H", "4a", 0.0456, 0.253, 0.8966], ["H", "4a", 0.106, 0.2583, 0.0375], ["H", "4a", 0.1889, 0.1683, 0.5488], ["H", "4a", 0.1815, 0.0759, 0.9167], ["Se", "4a", 0.1299, 0.3242, 0.4242], ["Se", "4a", 0.1528, 0.3777, 0.727], ["O", "4a", 0.0323, 0.8883, 0.6993], ["O", "4a", 0.0608, 0.2082, 0.5192], ["O", "4a", 0.105, 0.9071, 0.0993], ["O", "4a", 0.0871, 0.1674, 0.9423], ["O", "4a", 0.1093, 0.3099, 0.0959], ["O", "4a", 0.1459, 0.1204, 0.3639], ["O", "4a", 0.1866, 0.4396, 0.2596], ["O", "4a", 0.192, 0.7992, 0.2663]], "relaxed_in": "r²SCAN+rVV10", "starting_structure": "a measured one from the Crystallography Open Database"}, "values": {"sites": {"Y": {"Vzz_1e21_V_per_m2": -2.37, "asymmetry": 0.43}, "H1": {"Vzz_1e21_V_per_m2": 3.59, "asymmetry": 0.12, "isotope": "2H", "quadrupole_coupling_size_MHz": 0.248, "highest_NQR_line_MHz": 0.193}, "H2": {"Vzz_1e21_V_per_m2": 3.73, "asymmetry": 0.13, "isotope": "2H", "quadrupole_coupling_size_MHz": 0.258, "highest_NQR_line_MHz": 0.202}, "H3": {"Vzz_1e21_V_per_m2": 2.84, "asymmetry": 0.17, "isotope": "2H", "quadrupole_coupling_size_MHz": 0.196, "highest_NQR_line_MHz": 0.155}, "H4": {"Vzz_1e21_V_per_m2": 2.78, "asymmetry": 0.17, "isotope": "2H", "quadrupole_coupling_size_MHz": 0.192, "highest_NQR_line_MHz": 0.153}, "H5": {"Vzz_1e21_V_per_m2": 3.85, "asymmetry": 0.12, "isotope": "2H", "quadrupole_coupling_size_MHz": 0.266, "highest_NQR_line_MHz": 0.208}, "Se1": {"Vzz_1e21_V_per_m2": -36.8, "asymmetry": 0.22}, "Se2": {"Vzz_1e21_V_per_m2": -35.4, "asymmetry": 0.11}, "O1": {"Vzz_1e21_V_per_m2": 13.2, "asymmetry": 0.11, "Vzz_axis": "towards a neighbouring Se", "isotope": "17O", "quadrupole_coupling_size_MHz": 8.17, "highest_NQR_line_MHz": 2.45}, "O2": {"Vzz_1e21_V_per_m2": -14.0, "asymmetry": 0.83, "Vzz_axis": "at 89° to the line to its nearest atom, an H", "isotope": "17O", "quadrupole_coupling_size_MHz": 8.66, "highest_NQR_line_MHz": 2.35}, "O3": {"Vzz_1e21_V_per_m2": 14.5, "asymmetry": 0.34, "Vzz_axis": "towards a neighbouring Se", "isotope": "17O", "quadrupole_coupling_size_MHz": 9.01, "highest_NQR_line_MHz": 2.64}, "O4": {"Vzz_1e21_V_per_m2": -14.5, "asymmetry": 0.76, "Vzz_axis": "at 87° to the line to its nearest atom, an H", "isotope": "17O", "quadrupole_coupling_size_MHz": 8.99, "highest_NQR_line_MHz": 2.47}, "O5": {"Vzz_1e21_V_per_m2": -12.9, "asymmetry": 0.77, "Vzz_axis": "at 87° to the line to its nearest atom, an H", "isotope": "17O", "quadrupole_coupling_size_MHz": 8.01, "highest_NQR_line_MHz": 2.2}, "O6": {"Vzz_1e21_V_per_m2": 13.5, "asymmetry": 0.12, "Vzz_axis": "towards a neighbouring Se", "isotope": "17O", "quadrupole_coupling_size_MHz": 8.35, "highest_NQR_line_MHz": 2.5}, "O7": {"Vzz_1e21_V_per_m2": 13.4, "asymmetry": 0.1, "Vzz_axis": "towards a neighbouring Se", "isotope": "17O", "quadrupole_coupling_size_MHz": 8.3, "highest_NQR_line_MHz": 2.48}, "O8": {"Vzz_1e21_V_per_m2": 13.9, "asymmetry": 0.18, "Vzz_axis": "towards a neighbouring Se", "isotope": "17O", "quadrupole_coupling_size_MHz": 8.57, "highest_NQR_line_MHz": 2.56}}}, "ground_state": {"method": "r²SCAN+rVV10", "program": "dft", "energy_above_hull_meV_per_atom": 0, "magnetic_order": "none"}, "notes_on_the_results": {"notes": ["By Löwdin's projections, O2's p orbital along the axis of Vzz holds 1.90 electrons, and the two across it 1.53 each on average; O3's p orbital along the axis of Vzz holds 1.39 electrons, and the two across it 1.79 each on average; O4's p orbital along the axis of Vzz holds 1.95 electrons, and the two across it 1.56 each on average. These counts move charge from anions to cations, so they compare only between sites with like neighbours, and to about 0.03 electron. In our tests such counts followed large changes of a gradient, but not always those of about 10%.", "Where the asymmetry is near 1, Vzz's sign and axis say little."]}, "run_times": {"this_property": ["r²SCAN+rVV10 single point with electric field gradients (64 atoms, 60 k-points): 49 s on 16 vCPUs (AMD EPYC).", "r²SCAN+rVV10 single point (64 atoms, 60 k-points): 74 s on 16 vCPUs (AMD EPYC).", "Together these used 33 vCPU-minutes."]}}